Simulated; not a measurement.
{"formula": "ScCo5", "space_group": "F-43m", "property": "magnetic ground state among collinear orders", "method": {"name": "r²SCAN", "program": "dft", "known_error": "On metals of V to Ni other than oxides and halides in our tests, it told rightly whether a magnet has a net moment or is an antiferromagnet in 82 of 96, made strong magnets' net moments 14% too large on average, and gave moments to 13 of 22 that have no magnetic order. Its competing phases and elements may have used any of our builds. Put on one zero, their energies agreed within 0.13 meV per atom in nine of ten, but about one magnetic run in fifty ended in another state."}, "notes": ["The moments are spins alone, and a site's is that within a sphere whose radius is about 0.4 of its atom's shortest bond.", "A label such as Co1 counts that element's sites, in the structure's order.", "Moments that are too large can reverse the polarisation's sign, as they do in iron.", "r²SCAN puts the magnetic metals Cr, Fe and Co too low in energy beside many of their compounds, so one that has been made can seem unstable, most of all where that element is among its competing phases.", "In our tests r²SCAN made most magnetic metals' net moments too large, a few by over half. A weak moment can be several times too large, and even a large one may not be real."], "caution": "Some of these results are doubtful; see the notes after them.", "structure": {"cell": {"a": 6.699}, "sites": [["Sc", "4a", 0, 0, 0], ["Co", "4c", 0.25, 0.25, 0.25], ["Co", "16e", 0.6251, 0.6251, 0.6251]], "relaxed_in": "r²SCAN", "starting_structure": "a calculated one from the Alexandria database"}, "values": {"magnetic_order": "ferromagnetic", "kind_of_order_is_decided_in_this_method": true, "net_moment_μB_per_formula_unit": 7.88, "magnetisation_T": 1.22, "site_moments_μB": {"Sc": -0.4, "Co1": 1.96, "Co2": 1.81}, "spin_polarisation_at_fermi_level_percent": -74, "list_of_orders": [{"order": "parallel spins", "energy_meV_per_magnetic_atom": 0}, {"order": "spins opposed in none of the Co2–Co2 pairs at 2.37 Å and all of the Co1–Co2 pairs at 2.78 Å", "energy_meV_per_magnetic_atom": 155}, {"order": "spins opposed in 1/3 of the Co2–Co2 pairs at 2.37 Å and 1/3 of the Co1–Co2 pairs at 2.78 Å", "energy_meV_per_magnetic_atom": 172}]}, "ground_state": {"method": "r²SCAN", "program": "dft", "energy_above_hull_meV_per_atom": 46}, "notes_on_the_results": {"notes": ["By their coarse meshes of k-points, the list's energies can be several meV off.", "The polarisation is averaged over about 0.1 eV, and is negative since it favours the minority spin.", "The opposed moments on Sc are too small to count in the order's name, and over 0.5 μB they would make it ferrimagnetic.", "This is the lowest state found from 12 collinear starts. The list's distances and energies, per Co, are from rougher runs with fewer k-points, on the structure relaxed from parallel spins. With the two compared states relaxed and with the full k-points, the best other state (spins opposed in 1/4 of the Co2–Co2 pairs at 2.37 Å and 1/4 of Co1–Co2 at 2.78 Å) lies 146 meV per Co higher. The list leaves out further states, from +185 up."]}}